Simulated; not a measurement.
{"formula": "La3AcO4Cl4", "space_group": "Pmm2", "property": "orbital make-up of the electronic states", "method": {"name": "r²SCAN, with Löwdin's projections of the states", "program": "our DFT code", "known_error": "In our tests on 61 crystals, our DFT code and VASP agreed within 0.05 eV on a centre and 1 point on a share nine times in ten, but another choice of orbitals often changes a share by 10 to 60% of itself, and typically moves a centre by 0.1 eV, or by 0.3 for an early metal's d and 0.7 for a metal's p."}, "notes": ["Our DFT code projects the states on free atoms' orbitals, made orthogonal by Löwdin's method, and our own script averages over energy, so counts and shares are approximate.", "A shell's centre is the mean energy of the middle 80% of its filled states, over all its element's atoms, and its marks are the means around their 10% and 90% points. Its count includes its share of the bonds, so a formally empty shell has one too.", "What a shell has below the lowest energy that is counted, as in the 2s bands of N, O and F, is left out, so its count can be short.", "Energies are from the valence-band top, and states are counted down to −12 eV. A shell may have gaps between its marks, so its centre is a mean and needn't be a level. Weight in a distant band can pull a mark far out, and the centre too.", "The shares of the highest filled and the lowest empty state are means over any states that are degenerate with them. Those within 0.3 eV can differ, since a flatter band nearby can outweigh that state.", "The rest of the states lies in shells that aren't named, such as most elements' outer s, or in no orbital, as between the atoms. Most metals' empty p shells aren't projected on, so their neighbours' counts and shares take in part of that weight.", "The d shells of La and Ac are wide enough to take in part of the neighbours' states, so their weight in the filled states can be too high.", "The f shell of La is empty in the free atom, so its count is mixed in from other states, and its weight in the filled states depends much on the projection.", "The f shell of Ac is empty in the free atom, so its count is mixed in from other states, and its weight in the filled states depends much on the projection.", "The values leave out spin–orbit coupling.", "The remaining notes are on the crystal's structure and ground state.", "The gap in r²SCAN is typically 20 to 30% too narrow, by our tests."], "structure": {"cell": {"a": 4.156, "b": 8.301, "c": 7.007}, "sites": [["La", "1a", 0, 0, 0], ["La", "2h", 0.5, 0.2485, 0.3427], ["Ac", "1b", 0, 0.5, 0.9859], ["O", "1c", 0.5, 0, 0.1703], ["O", "1d", 0.5, 0.5, 0.1745], ["O", "2g", 0, 0.2453, 0.1723], ["Cl", "1a", 0, 0, 0.5389], ["Cl", "1b", 0, 0.5, 0.5326], ["Cl", "2h", 0.5, 0.2464, 0.7997]], "relaxed_in": "r²SCAN", "starting_structure": "a calculated one, made by putting other elements into a structure from the Materials Project or the Crystallography Open Database and relaxing it with the learned potential PET-OMat"}, "values": {"filled_shells": {"La 5d": {"electrons_per_atom": 1.2, "centre_eV": -1.79, "lower_mark_eV": -2.9, "upper_mark_eV": -0.7}, "La 4f": {"electrons_per_atom": 0.2, "centre_eV": -0.88, "lower_mark_eV": -2.1, "upper_mark_eV": -0.2}, "Ac 6d": {"electrons_per_atom": 1.1, "centre_eV": -1.89, "lower_mark_eV": -3.0, "upper_mark_eV": -0.7}, "Ac 5f": {"electrons_per_atom": 0.4, "centre_eV": -1.29, "lower_mark_eV": -2.8, "upper_mark_eV": -0.3}, "O 2p": {"electrons_per_atom": 4.7, "centre_eV": -0.99, "lower_mark_eV": -2.2, "upper_mark_eV": -0.2}, "Cl 3p": {"electrons_per_atom": 5.4, "centre_eV": -1.86, "lower_mark_eV": -2.9, "upper_mark_eV": -0.6}}, "shares_within_0.3_eV_of_the_valence_band_top_percent": {"O 2p": 77, "Cl 3p": 12, "La 4f": 3, "La 5d": 2, "Ac 5f": 1, "Ac 6d": 1, "the rest": 4}, "shares_within_0.3_eV_of_the_conduction_band_bottom_percent": {"La 4f": 46, "La 5d": 32, "Ac 6d": 9, "Ac 5f": 3, "the rest": 10}, "shares_of_the_highest_filled_state_percent": {"O 2p": 71, "Cl 3p": 21, "La 4f": 2, "Ac 5f": 1, "Ac 6d": 1, "the rest": 4}, "shares_of_the_lowest_empty_state_percent": {"La 4f": 37, "La 5d": 36, "Ac 6d": 11, "Ac 5f": 4, "the rest": 12}}, "ground_state": {"method": "r²SCAN", "program": "our DFT code", "energy_above_hull_meV_per_atom": 3, "magnetic_order": "none"}, "notes_on_the_results": {"notes": ["r²SCAN puts the empty f levels of La and Ac too low, so their share of the lowest empty states can be too high."]}, "run_times": {"this_property": ["Our DFT code, r²SCAN single point with density of states (12 atoms, 72 k-points, 728-point k-mesh for the density of states): 31 s on 16 vCPUs (AMD EPYC)."]}}